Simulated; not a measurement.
{"formula": "Zr2ZnIn3", "space_group": "Cmmm", "property": "electric field gradients and quadrupole couplings", "method": {"name": "r²SCAN", "program": "dft", "known_error": "In our tests on 74 crystals, 83 quadrupole couplings of various elements lay typically 10% from the measured ones, and within 25% four times in five, though small ones can be far off."}, "notes": ["The gradients are for atoms at rest. Vzz is the tensor's principal value of largest size. A coupling is the size of eQVzz/h, for the isotope's tabulated quadrupole moment Q (Stone, IAEA, INDC(NDS)-0833, 2021). A site's number counts its element's sites in the structure's order.", "Spin–orbit coupling is left out, which can move the gradients at and beside In. In our tests it moved some heavy elements' by next to nothing, and Bi's in Bi₂Se₃ by over half."], "caution": "Some of these results are doubtful; see the notes after them.", "structure": {"cell": {"a": 4.272, "b": 13.399, "c": 4.367}, "sites": [["Zr", "4i", 0, 0.3438, 0], ["Zn", "2c", 0.5, 0, 0.5], ["In", "2a", 0, 0, 0], ["In", "4j", 0, 0.1701, 0.5]], "relaxed_in": "r²SCAN", "starting_structure": "a calculated one from the Alexandria database"}, "values": {"sites": {"Zr": {"Vzz_1e21_V_per_m2": 3.61, "asymmetry": 0.74, "isotope": "91Zr", "quadrupole_coupling_size_MHz": 15.4, "highest_NQR_line_MHz": 4.25}, "Zn": {"Vzz_1e21_V_per_m2": 4.49, "asymmetry": 0.27, "isotope": "67Zn", "quadrupole_coupling_size_MHz": 13.3, "highest_NQR_line_MHz": 3.92}, "In1": {"Vzz_1e21_V_per_m2": 16.2, "asymmetry": 0.51, "Vzz_axis": "along c", "isotope": "115In", "quadrupole_coupling_size_MHz": 303, "highest_NQR_line_MHz": 49.4}, "In2": {"Vzz_1e21_V_per_m2": 12.6, "asymmetry": 0.89, "Vzz_axis": "along b", "isotope": "115In", "quadrupole_coupling_size_MHz": 234, "highest_NQR_line_MHz": 36.4}}}, "ground_state": {"method": "r²SCAN", "program": "dft", "energy_above_hull_meV_per_atom": 3, "magnetic_order": "none"}, "notes_on_the_results": {"notes": ["By Löwdin's projections, In1's p orbital along the axis of Vzz holds 0.70 electrons, and the two across it 0.87 each on average; In2's p orbital along the axis of Vzz holds 0.71 electrons, and the two across it 0.86 each on average. These counts move charge from anions to cations, so they compare only between sites with like neighbours, and to about 0.03 electron. In our tests an imbalance of under 0.2 electron followed the gradient poorly.", "At Zr and Zn, a coarser mesh of k-points may change the gradient by up to a quarter, or by 0.04 × 10²¹ V/m² where it is small.", "Where the asymmetry is near 1, Vzz's sign and axis say little."]}, "run_times": {"this_property": ["r²SCAN single point with electric field gradients (6 atoms, 3,300 k-points): 16 s on 16 vCPUs (Intel Xeon).", "r²SCAN single point with electric field gradients (6 atoms, 1,536 k-points): 29 s on 4 vCPUs (AMD EPYC).", "r²SCAN single point (6 atoms, 672 k-points): 18 s on 4 vCPUs (AMD EPYC).", "Together these used 7.4 vCPU-minutes."]}}